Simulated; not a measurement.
{"conductor": "Rh (fcc)", "boundary": "Σ11 (113)[1-10] symmetric tilt boundary", "disorientation_deg": 50.5, "guest": "Sc", "series": ["The resistance that guests add to the Σ11 (113)[1-10] symmetric tilt boundary of Rh (fcc)", "The resistance that Sc adds to conductors' grain boundaries"], "method": "Landauer transmission at zero bias between two semi-infinite perfect crystals, from plane-wave PAW DFT in our DFT code, in r²SCAN, PBEsol and LAK (the meta-GGA of Lebeda, Aschebrock and Kümmel), all on one structure. The junction's potential comes from a slab of 45 atoms, with about 15 Å or more of each crystal, k-points that span 38 Å or more, a Gaussian smearing of 0.1 eV and no search for lower electronic states. Each crystal's potential comes from a bulk run of its own. The plane waves fade out smoothly around 450 eV in r²SCAN, 360 eV in PBEsol and 570 eV in LAK. The conductance per area, G, is averaged over the electrons' energies at 300 K, with the atoms at rest, and is summed over 1,282 inequivalent k-points in r²SCAN, which the program refined. With G₁ and G₂ the perfect crystals' ballistic conductances, the specific resistance is 1/G − (1/G₁ + 1/G₂)/2, a formula that takes the arriving electrons' directions to be randomised. 1 fΩ m² is 10⁻¹⁵ Ω m². Those sizes and methods are of the cell with 8.35 guests per nm². The clean boundary has the same cutoffs, in its own repeat.", "structure_found_by": "The clean boundary is flat, ordered and at 0 K. 3,020 trials on interatomic potentials, ranked by the learned potential PET-MAD, proposed its forms. r²SCAN relaxed the best in a periodic bicrystal, whose boundaries are about 14 Å apart, and this is the lowest that ended soundly, or the simplest that ties with it. It was then set between two perfect crystals at r²SCAN's lattice, which were held at the offset of that bicrystal's grains, and r²SCAN relaxed the 22 Å between them again, in a slab with about 7 Å or more of each. At 1.19 guests per nm², a learned potential proposed the guest's sites, r²SCAN relaxed 4 of them, and the lowest sound one was taken. Each denser cell starts from that site in a smaller repeat, with no new search, so it needn't be the lowest form at its coverage, and whether it would form wasn't calculated. Every cell was relaxed as a bicrystal with guests at one of its two boundaries, whose grains could part and slide, and then between perfect crystals as the clean one was. The guests are an ordered array, and not a random one. The dilute guest had no moment over 0.1 μB, so no cell has spin.", "tests": "On 15 ordered grain boundaries in 11 conductors, 25 Å of each crystal in the slab changed the resistance by at most 0.5%. Relaxing a region about 10 Å thicker around each of those boundaries changed its resistance by at most 2%. As a second code, SIESTA with TBtrans repeated 200 of our smaller ordered boundaries in PBEsol, on the same structures and by the same formula. Of those, 95 had a guest, and 183 were drawn at random. It gave no result on 2 more. Our DFT code's whole resistance differed from SIESTA's by a median 1.3%, and by at most 20%. In seven null tests, in which the guest was the host's own atom in a shaken supercell, the resistance came within 1.5% of the clean boundary's, and our margin for a real change is twice that. Without the refined run, what the guests add in the main method moved by a median 0.2% of the clean boundary's resistance, and by at most 3%, in 51 cells of 19 cases. A null test at copper's coherent twin was then 3.6% off, so without that run the margin is 7% at a boundary that reflects under a tenth.", "lab_check": "We found no usable measurement of what a known amount of an impurity adds to a boundary's resistance. On elemental metals' clean boundaries this method missed its lab check, as in earlier studies, since real polycrystals resisted up to several times as much.", "the_dilute_site": {"about": "In r²SCAN, PBEsol and RPBE, on r²SCAN's structures, scaled to each method's lattice, at a fixed length and at 0 K. A negative energy favours the boundary over the guest's lowest site in the bulk. In 20 tests, twice the area moved such an energy by about 0.04 eV on average (3 to 6% of the mean size), and by 0.2 eV at most. The lab check above isn't of these energies.", "sort": "in place of Rh", "distance_from_the_boundary's_plane_A": 0.0, "segregation_energy_eV": {"r²SCAN": -0.24, "PBEsol": -0.27, "RPBE": -0.24}}, "by_coverage": [{"guests_per_nm2": 1.19, "guests'_spacing_along_their_rows_and_between_those_A": [8.9, 9.4], "doubts": ["Some of these results are doubtful; see the notes after them."], "results": {"r²SCAN": {"specific_resistance_fOhm_m2": 0.261, "conductance_per_fOhm_m2": 1.461, "perfect_crystal's_ballistic_conductance_per_fOhm_m2": 2.36, "percent_of_channels_reflected": 38.1, "program's_estimate_of_the_k_sum's_error_in_the_conductance_percent": 1.0}, "PBEsol": {"specific_resistance_fOhm_m2": 0.269, "conductance_per_fOhm_m2": 1.44, "perfect_crystal's_ballistic_conductance_per_fOhm_m2": 2.35, "percent_of_channels_reflected": 38.7, "program's_estimate_of_the_k_sum's_error_in_the_conductance_percent": 0.9}, "LAK": {"specific_resistance_fOhm_m2": 0.252, "conductance_per_fOhm_m2": 1.486, "perfect_crystal's_ballistic_conductance_per_fOhm_m2": 2.38, "percent_of_channels_reflected": 37.5, "program's_estimate_of_the_k_sum's_error_in_the_conductance_percent": 0.9}}, "clean_boundary's_specific_resistance_fOhm_m2": {"r²SCAN": 0.194, "PBEsol": 0.201, "LAK": 0.186}, "added_resistance_fOhm_m2": {"r²SCAN": 0.067, "PBEsol": 0.067, "LAK": 0.066}, "added_as_percent_of_the_clean": {"r²SCAN": 34, "PBEsol": 33, "LAK": 35}, "agreement": "All 3 methods with a value have it raise the resistance, by 33% to 35%.", "in_r²SCAN": {"guest's_neighbours_within_1.25_times_its_shortest_bonds_A": {"Rh": [2.7, 2.7, 2.73, 2.73, 2.73, 2.73, 2.74, 2.74, 2.82, 2.82, 2.82, 2.82]}, "widening_over_the_clean_boundary_A": 0.03, "grains'_slide_from_the_start_A": 0.0, "largest_change_in_a_distance_under_3.5_A_from_the_start_A": 0.01, "guest's_Bader_charge_e": 1.6}, "notes_on_the_results": {"doubts": ["In r²SCAN and PBEsol and LAK this cell or the clean one lacks the second, refined self-consistent run, so their difference is less sure."]}}, {"guests_per_nm2": 2.78, "guests'_spacing_along_their_rows_and_between_those_A": [6.0, 6.0], "doubts": ["Some of these results are doubtful; see the notes after them."], "results": {"r²SCAN": {"specific_resistance_fOhm_m2": 0.366, "conductance_per_fOhm_m2": 1.267, "perfect_crystal's_ballistic_conductance_per_fOhm_m2": 2.36, "percent_of_channels_reflected": 46.4, "program's_estimate_of_the_k_sum's_error_in_the_conductance_percent": 0.9}, "PBEsol": {"specific_resistance_fOhm_m2": 0.375, "conductance_per_fOhm_m2": 1.248, "perfect_crystal's_ballistic_conductance_per_fOhm_m2": 2.35, "percent_of_channels_reflected": 46.8, "program's_estimate_of_the_k_sum's_error_in_the_conductance_percent": 0.9}, "LAK": {"specific_resistance_fOhm_m2": 0.354, "conductance_per_fOhm_m2": 1.294, "perfect_crystal's_ballistic_conductance_per_fOhm_m2": 2.39, "percent_of_channels_reflected": 45.8, "program's_estimate_of_the_k_sum's_error_in_the_conductance_percent": 0.8}}, "clean_boundary's_specific_resistance_fOhm_m2": {"r²SCAN": 0.194, "PBEsol": 0.201, "LAK": 0.186}, "added_resistance_fOhm_m2": {"r²SCAN": 0.172, "PBEsol": 0.173, "LAK": 0.168}, "added_as_percent_of_the_clean": {"r²SCAN": 89, "PBEsol": 86, "LAK": 90}, "agreement": "All 3 methods with a value have it raise the resistance, by 86% to 90%.", "in_r²SCAN": {"guest's_neighbours_within_1.25_times_its_shortest_bonds_A": {"Rh": [2.69, 2.69, 2.71, 2.71, 2.75, 2.75, 2.75, 2.75, 2.85, 2.85, 2.85, 2.85]}, "widening_over_the_clean_boundary_A": 0.08, "grains'_slide_from_the_start_A": 0.0, "largest_change_in_a_distance_under_3.5_A_from_the_start_A": 0.06, "guest's_Bader_charge_e": 1.6}, "notes_on_the_results": {"doubts": ["In r²SCAN and PBEsol and LAK this cell or the clean one lacks the second, refined self-consistent run, so their difference is less sure."]}}, {"guests_per_nm2": 8.35, "guests'_spacing_along_their_rows_and_between_those_A": [2.7, 4.5], "doubts": ["Some of these results are doubtful; see the notes after them."], "results": {"r²SCAN": {"specific_resistance_fOhm_m2": 0.936, "conductance_per_fOhm_m2": 0.7347, "perfect_crystal's_ballistic_conductance_per_fOhm_m2": 2.35, "percent_of_channels_reflected": 68.8, "program's_estimate_of_the_k_sum's_error_in_the_conductance_percent": 0.8}, "PBEsol": {"specific_resistance_fOhm_m2": 0.902, "conductance_per_fOhm_m2": 0.7525, "perfect_crystal's_ballistic_conductance_per_fOhm_m2": 2.34, "percent_of_channels_reflected": 67.9, "program's_estimate_of_the_k_sum's_error_in_the_conductance_percent": 0.8}, "LAK": {"specific_resistance_fOhm_m2": 0.958, "conductance_per_fOhm_m2": 0.7252, "perfect_crystal's_ballistic_conductance_per_fOhm_m2": 2.38, "percent_of_channels_reflected": 69.5, "program's_estimate_of_the_k_sum's_error_in_the_conductance_percent": 0.8}}, "clean_boundary's_specific_resistance_fOhm_m2": {"r²SCAN": 0.194, "PBEsol": 0.201, "LAK": 0.186}, "added_resistance_fOhm_m2": {"r²SCAN": 0.742, "PBEsol": 0.701, "LAK": 0.772}, "added_as_percent_of_the_clean": {"r²SCAN": 382, "PBEsol": 348, "LAK": 415}, "agreement": "All 3 methods with a value have it raise the resistance, by 348% to 415%.", "in_r²SCAN": {"guest's_neighbours_within_1.25_times_its_shortest_bonds_A": {"Sc": [2.69, 2.69], "Rh": [2.76, 2.76, 2.79, 2.8, 2.8, 2.8, 2.8, 2.8, 2.8, 2.8]}, "widening_over_the_clean_boundary_A": 0.22, "grains'_slide_from_the_start_A": 0.0, "largest_change_in_a_distance_under_3.5_A_from_the_start_A": 0.11, "guest's_Bader_charge_e": 1.5}, "notes_on_the_results": {"doubts": ["In r²SCAN and PBEsol and LAK this cell or the clean one lacks the second, refined self-consistent run, so their difference is less sure."]}}], "the_boundary": {"about": "In r²SCAN, for the clean boundary in the periodic bicrystal. A bond joins atoms within 3.24 Å. An atom is disturbed if its neighbours lie, as a root mean square, over a tenth of the shortest bond from their places in either grain.", "lattice_constants_A": [3.801, 3.801, 3.801], "energy_J_m2": 0.515, "excess_volume_A3_per_A2": 0.12, "repeat's_area_A2": 12.0, "the_boundary's_plane_is": "a mirror", "disturbed_atoms_per_nm2": 25.0, "net_bonds_missing_per_nm2": 8.3, "shortest_distances_A": {"bicrystal": {"Rh–Rh": 2.53}, "bulk": {"Rh–Rh": 2.69}}}, "structure_at_8.35_guests_per_nm2": {"guest's_place_among_the_atoms_between_counted_from_0": 9, "repeat_in_the_plane_A": [[2.6874, 0.0, 0.0], [1.3437, 4.4566, 0.0]], "lower_crystal": {"fills_the_heights_below_A": 2.924, "vectors_A": [[-2.6874, 0.0, 0.0], [1.3437, -4.4566, 0.0], [1.3437, -2.0257, 1.1459]], "atoms_A": [["Rh", 1.343, -0.005, 6.935]]}, "atoms_between_A": [["Rh", 1.343, 1.617, 3.507], ["Rh", 1.343, 4.049, 4.647], ["Rh", 2.686, 2.024, 5.787], ["Rh", 1.343, -0.001, 6.944], ["Rh", 1.343, 2.43, 8.081], ["Rh", 2.686, 0.397, 9.204], ["Rh", 2.686, 2.837, 10.407], ["Rh", 1.343, 0.833, 11.546], ["Rh", 1.343, 3.249, 12.629], ["Sc", 2.687, 1.203, 13.979], ["Rh", 1.344, 3.249, 15.329], ["Rh", 1.343, 0.833, 16.413], ["Rh", 2.687, 2.837, 17.552], ["Rh", 2.687, 0.397, 18.754], ["Rh", 1.344, 2.43, 19.878], ["Rh", 1.344, -0.001, 21.015], ["Rh", 2.687, 2.024, 22.172], ["Rh", 1.344, 4.049, 23.312], ["Rh", 1.344, 1.617, 24.452]], "upper_crystal": {"fills_the_heights_above_A": 25.034, "vectors_A": [[2.6874, 0.0, 0.0], [-1.3437, 4.4566, 0.0], [-1.3437, 2.0257, 1.1459]], "atoms_A": [["Rh", 1.344, -0.004, 21.024]]}}, "run_times": ["r²SCAN relaxation between two leads, in our DFT code, 2 runs (31 atoms): 23 to 67 s each on 16 vCPUs (AMD EPYC, Intel Xeon).", "r²SCAN relaxation of a bicrystal and its third vector, in our DFT code (168 atoms): 395 s on 32 vCPUs (AMD EPYC 9755).", "r²SCAN relaxation of a bicrystal and its third vector, in our DFT code (168 atoms): 12 s on one H200.", "r²SCAN relaxation between two leads, in our DFT code, 2 runs (93 to 217 atoms): 152 to 2,625 s each on 32 vCPUs (AMD EPYC, Intel Xeon).", "r²SCAN transmission in our DFT code (315 atoms): 490 s on one H100.", "PBEsol transmission in our DFT code (315 atoms): 406 s on one H100.", "LAK transmission in our DFT code (315 atoms): 602 s on one H100.", "r²SCAN transmission in our DFT code, 2 runs (45 atoms): 220 to 1,079 s each on 16 vCPUs (AMD EPYC, Intel Xeon).", "PBEsol transmission in our DFT code, 2 runs (45 atoms): 191 to 717 s each on 16 vCPUs (AMD EPYC, Intel Xeon 6975P-C).", "LAK transmission in our DFT code, 2 runs (45 atoms): 866 to 966 s each on 16 vCPUs (Intel Xeon, Intel Xeon 6975P-C).", "r²SCAN relaxation of a bicrystal and its third vector, in our DFT code, 4 runs (24 to 72 atoms): 20 to 172 s each on 16 vCPUs (AMD EPYC, Intel Xeon 6975P-C).", "r²SCAN transmission in our DFT code (135 atoms): 1,991 s on 32 vCPUs (Intel Xeon).", "PBEsol transmission in our DFT code (135 atoms): 2,592 s on 32 vCPUs (AMD EPYC 9755).", "LAK transmission in our DFT code (135 atoms): 2,390 s on 32 vCPUs (AMD EPYC 9755)."]}